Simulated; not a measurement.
{"formula": "Ag6MnF12", "space_group": "R-3", "property": "shifts of the vibrations at Γ with pressure", "method": {"name": "harmonic modes at Γ, from force constants by displacements in r²SCAN+U, in cells with 2% less and more volume, with the shape and atoms relaxed, in the same magnetic order", "program": "The DFT code, with our own scripts for the modes and their slopes", "known_error": "In our only test on a metal, Sb, the slope was nearly twice the measured one, while in 14 insulators without moments, half of 62 measured slopes, all under 10 cm⁻¹ per GPa, were met within 0.4."}, "notes": ["A Grüneisen parameter is −d ln ν/d ln V, and a slope is that times the frequency over the bulk modulus, both at zero pressure and 0 K.", "Under 50 cm⁻¹ neither a Grüneisen parameter nor a slope counts as a value, since a small error in the forces can change them much.", "In our tests, two codes' Grüneisen parameters differed by up to 0.15 for lines above 170 cm⁻¹, and mostly by up to 0.4 for those from 90 to 150, and none under 90 was compared. For a line near 90 cm⁻¹ that pressure softens fast, they were −5.9 and −4.4.", "In our tests on 20 non-magnetic metals in r²SCAN, 1.5 times the k-points along each axis changed the highest line's Grüneisen parameter by 3% or less in 18, and by 10 and 14% in the other two.", "The k-points can move a metal's low modes far: in our tests a denser mesh raised one by half in one metal, and made a large imaginary one real in another.", "The remaining notes are on the crystal's structure and ground state.", "r²SCAN+U can choose the wrong magnetic order, or give one to a crystal that really has none."], "caution": "Some of these results are doubtful; see the notes after them.", "values": {"highest_mode_slope_cm-1_per_GPa": 2.8, "highest_mode_gruneisen_parameter": 0.32, "least_gruneisen_parameter_of_modes_from_50_cm-1": -0.66, "modes": [{"frequency_cm-1": 49, "symmetry": "Ag", "allowed_in": "Raman", "gruneisen_parameter": null, "slope_cm-1_per_GPa": null, "kinetic_energy_and_motion": "Ag 59%, F 41%"}, {"frequency_cm-1": 49, "symmetry": "Au", "allowed_in": "infrared", "gruneisen_parameter": null, "slope_cm-1_per_GPa": null, "kinetic_energy_and_motion": "Ag 84%, F 15%"}, {"frequency_cm-1": 50, "symmetry": "Eg", "allowed_in": "Raman", "gruneisen_parameter": null, "slope_cm-1_per_GPa": null, "kinetic_energy_and_motion": "Ag 85%"}, {"frequency_cm-1": 62, "symmetry": "Eu", "allowed_in": "infrared", "gruneisen_parameter": 1.6, "slope_cm-1_per_GPa": 1.5, "kinetic_energy_and_motion": "F 60%, Ag 29%"}, {"frequency_cm-1": 67, "symmetry": "Ag", "allowed_in": "Raman", "gruneisen_parameter": -0.3, "slope_cm-1_per_GPa": -0.3, "kinetic_energy_and_motion": "F 71%, Ag 29%; turns MnF₆ groups"}, {"frequency_cm-1": 68, "symmetry": "Eg", "allowed_in": "Raman", "gruneisen_parameter": 1.6, "slope_cm-1_per_GPa": 1.8, "kinetic_energy_and_motion": "Ag 56%, F 44%"}, {"frequency_cm-1": 72, "symmetry": "Eu", "allowed_in": "infrared", "gruneisen_parameter": 0.2, "slope_cm-1_per_GPa": 0.2, "kinetic_energy_and_motion": "Ag 69%, F 23%"}, {"frequency_cm-1": 76, "symmetry": "Ag", "allowed_in": "Raman", "gruneisen_parameter": 1.6, "slope_cm-1_per_GPa": 1.9, "kinetic_energy_and_motion": "Ag 89%"}, {"frequency_cm-1": 83, "symmetry": "Eg", "allowed_in": "Raman", "gruneisen_parameter": 2.8, "slope_cm-1_per_GPa": 3.7, "kinetic_energy_and_motion": "F 69%, Ag 31%; turns MnF₆ groups"}, {"frequency_cm-1": 100, "symmetry": "Au", "allowed_in": "infrared", "gruneisen_parameter": 1.3, "slope_cm-1_per_GPa": 2.1, "kinetic_energy_and_motion": "Ag 65%, F 34%"}, {"frequency_cm-1": 105, "symmetry": "Ag", "allowed_in": "Raman", "gruneisen_parameter": 2.3, "slope_cm-1_per_GPa": 3.8, "kinetic_energy_and_motion": "Ag 94%"}, {"frequency_cm-1": 113, "symmetry": "Eu", "allowed_in": "infrared", "gruneisen_parameter": 1.9, "slope_cm-1_per_GPa": 3.5, "kinetic_energy_and_motion": "Ag 82%, F 17%"}, {"frequency_cm-1": 126, "symmetry": "Eu", "allowed_in": "infrared", "gruneisen_parameter": 2.5, "slope_cm-1_per_GPa": 5.0, "kinetic_energy_and_motion": "F 72%, Ag 25%; stretches Ag–F"}, {"frequency_cm-1": 126, "symmetry": "Au", "allowed_in": "infrared", "gruneisen_parameter": 3.4, "slope_cm-1_per_GPa": 6.7, "kinetic_energy_and_motion": "F 62%, Mn 26%; shifts MnF₆ groups"}, {"frequency_cm-1": 127, "symmetry": "Eg", "allowed_in": "Raman", "gruneisen_parameter": 1.9, "slope_cm-1_per_GPa": 3.9, "kinetic_energy_and_motion": "Ag 66%, F 34%"}, {"frequency_cm-1": 141, "symmetry": "Ag", "allowed_in": "Raman", "gruneisen_parameter": 2.4, "slope_cm-1_per_GPa": 5.3, "kinetic_energy_and_motion": "F 87%; stretches Ag–F"}, {"frequency_cm-1": 160, "symmetry": "Eg", "allowed_in": "Raman", "gruneisen_parameter": 3.0, "slope_cm-1_per_GPa": 7.4, "kinetic_energy_and_motion": "F 73%, Ag 27%; stretches Ag–F"}, {"frequency_cm-1": 166, "symmetry": "Au", "allowed_in": "infrared", "gruneisen_parameter": 2.2, "slope_cm-1_per_GPa": 5.8, "kinetic_energy_and_motion": "F 77%, Ag 22%; stretches Ag–F"}, {"frequency_cm-1": 189, "symmetry": "Au", "allowed_in": "infrared", "gruneisen_parameter": 2.0, "slope_cm-1_per_GPa": 6.0, "kinetic_energy_and_motion": "F 84%, Ag 16%; stretches Ag–F"}, {"frequency_cm-1": 200, "symmetry": "Eu", "allowed_in": "infrared", "gruneisen_parameter": 1.01, "slope_cm-1_per_GPa": 3.2, "kinetic_energy_and_motion": "F 98%; bends MnF₆ groups"}, {"frequency_cm-1": 210, "symmetry": "Au", "allowed_in": "infrared", "gruneisen_parameter": 0.42, "slope_cm-1_per_GPa": 1.4, "kinetic_energy_and_motion": "F 99%; bends MnF₆ groups"}, {"frequency_cm-1": 217, "symmetry": "Eg", "allowed_in": "Raman", "gruneisen_parameter": 2.18, "slope_cm-1_per_GPa": 7.5, "kinetic_energy_and_motion": "F 86%; stretches Ag–F"}, {"frequency_cm-1": 221, "symmetry": "Eu", "allowed_in": "infrared", "gruneisen_parameter": 1.58, "slope_cm-1_per_GPa": 5.5, "kinetic_energy_and_motion": "F 97%; stretches Ag–F"}, {"frequency_cm-1": 247, "symmetry": "Ag", "allowed_in": "Raman", "gruneisen_parameter": 1.49, "slope_cm-1_per_GPa": 5.8, "kinetic_energy_and_motion": "F 99%; stretches Ag–F"}, {"frequency_cm-1": 262, "symmetry": "Au", "allowed_in": "infrared", "gruneisen_parameter": 2.15, "slope_cm-1_per_GPa": 8.9, "kinetic_energy_and_motion": "F 71%, Ag 29%; stretches Ag–F"}, {"frequency_cm-1": 269, "symmetry": "Eg", "allowed_in": "Raman", "gruneisen_parameter": 0.17, "slope_cm-1_per_GPa": 0.7, "kinetic_energy_and_motion": "F 98%; bends MnF₆ groups"}, {"frequency_cm-1": 279, "symmetry": "Ag", "allowed_in": "Raman", "gruneisen_parameter": 0.47, "slope_cm-1_per_GPa": 2.1, "kinetic_energy_and_motion": "F 100%; bends MnF₆ groups"}, {"frequency_cm-1": 296, "symmetry": "Au", "allowed_in": "infrared", "gruneisen_parameter": 0.01, "slope_cm-1_per_GPa": 0.0, "kinetic_energy_and_motion": "F 82%, Mn 18%; bends MnF₆ groups"}, {"frequency_cm-1": 309, "symmetry": "Eg", "allowed_in": "Raman", "gruneisen_parameter": 1.57, "slope_cm-1_per_GPa": 7.7, "kinetic_energy_and_motion": "F 80%, Ag 20%; stretches Ag–F"}, {"frequency_cm-1": 321, "symmetry": "Eu", "allowed_in": "infrared", "gruneisen_parameter": 0.22, "slope_cm-1_per_GPa": 1.1, "kinetic_energy_and_motion": "F 75%, Mn 24%; bends MnF₆ groups"}, {"frequency_cm-1": 346, "symmetry": "Eu", "allowed_in": "infrared", "gruneisen_parameter": 1.31, "slope_cm-1_per_GPa": 7.2, "kinetic_energy_and_motion": "F 81%, Ag 19%; stretches Ag–F"}, {"frequency_cm-1": 385, "symmetry": "Ag", "allowed_in": "Raman", "gruneisen_parameter": 1.32, "slope_cm-1_per_GPa": 8.0, "kinetic_energy_and_motion": "F 84%, Ag 16%; stretches Ag–F"}, {"frequency_cm-1": 454, "symmetry": "Eg", "allowed_in": "Raman", "gruneisen_parameter": 0.18, "slope_cm-1_per_GPa": 1.3, "kinetic_energy_and_motion": "F 100%; stretches Mn–F antisymmetrically"}, {"frequency_cm-1": 480, "symmetry": "Ag", "allowed_in": "Raman", "gruneisen_parameter": -0.66, "slope_cm-1_per_GPa": -5.0, "kinetic_energy_and_motion": "F 100%; stretches Mn–F symmetrically"}, {"frequency_cm-1": 554, "symmetry": "Au", "allowed_in": "infrared", "gruneisen_parameter": 0.3, "slope_cm-1_per_GPa": 2.6, "kinetic_energy_and_motion": "F 51%, Mn 49%; stretches Mn–F antisymmetrically"}, {"frequency_cm-1": 557, "symmetry": "Eu", "allowed_in": "infrared", "gruneisen_parameter": 0.32, "slope_cm-1_per_GPa": 2.8, "kinetic_energy_and_motion": "F 52%, Mn 48%; stretches Mn–F antisymmetrically"}], "bulk_modulus_GPa": 64, "percent_change_of_axes_for_1_percent_of_volume": {"a": 0.35, "c": 0.3}}, "structure": {"cell": {"a": 10.016, "c": 9.534}, "sites": [["Ag", "18f", 0.0436, 0.2476, 0.6531], ["Mn", "3a", 0, 0, 0], ["F", "18f", 0.0224, 0.2342, 0.4001], ["F", "18f", 0.0562, 0.1707, 0.8917]], "relaxed_in": "r²SCAN+U (U = 1.7 eV on Mn)", "starting_structure": "a calculated one from the Alexandria database"}, "ground_state": {"method": "r²SCAN+U", "program": "dft", "energy_above_hull_meV_per_atom": 7, "magnetic_order": "ferromagnetic"}, "notes_on_the_results": {"notes": ["If it's really a metal, free electrons largely hide the infrared lines.", "A separate calculation of its harmonic spectrum, by frozen waves, found no imaginary mode at its own wavevectors.", "The remaining notes are on the crystal's structure and ground state.", "The ground state's Fermi level lies about 0.3 eV below a gap of about 0.9 eV, with 2 holes between them for every 19 atoms.", "The crystal comes out as a metal with its U, which suits insulators: a U favours moments, and an order of charges or orbitals that would open a gap can be missed."]}, "run_times": {"this_property": ["r²SCAN+U relaxation in a fixed cell, 5 runs (19 atoms, 325 k-points, spin-polarised): from 47 s (3 steps) to 94 s (4 steps) on 16 vCPUs (AMD EPYC), summing to 6.0 min.", "r²SCAN+U finite-difference Γ-point phonons with their ground state, 3 runs (19 atoms, 325 k-points, spin-polarised): 51 min to 1.7 h each on 16 vCPUs (Intel Xeon), summing to 3.7 h.", "Together these used 60 vCPU-hours."]}}